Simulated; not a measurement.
{"formula": "Rb2S3", "space_group": "Cmc2_1", "property": "refractive index and optical absorption", "method": {"name": "r²SCAN+rVV10 by independent particles, moved to HSE06's gap, without excitons, local fields, phonons or spin–orbit coupling", "program": "dft", "known_error": "In our tests on 54 crystals with direct gaps over 1.2 eV, it missed the refractive index measured below the gap by 3% on average, while Abbe numbers were about a quarter too high, and absorption near the edge was often only half the measured."}, "notes": ["Local fields, which are strong in a molecule or a molecular ion, would lower the index most along its bonds, and can halve the birefringence.", "The onsets share the error of HSE06's gap. In our tests on 150 semiconductors to which it gave 1 to 4 eV, HSE06 missed the measured gap by 0.3 eV on average, and was up to about 1 eV too narrow in ionic ones.", "Coordinates of k are in the reciprocal axes of the conventional cell.", "The remaining notes are on the crystal's structure and ground state.", "The gap in r²SCAN+rVV10 is typically 20 to 30% too narrow, by our tests."], "caution": "The crystal's structure or ground state is in some doubt; see the notes after the results.", "values": {"refractive_index_at_long_wavelengths": 1.96, "electronic_permittivity": 3.86, "refractive_index_at_589_nm": 2.06, "refractive_index_at_589_nm_by_polarisation": {"along a": 2.27, "along b": 1.87, "along c": 2.02}, "birefringence_at_long_wavelengths": 0.334, "birefringence_at_589_nm": 0.404, "abbe_number": null, "onset_of_direct_absorption_at_1_per_μm_eV": 2.6, "onset_above_band_gap_eV": 0.21, "onset_of_direct_absorption_at_10_per_μm_eV": 3.55, "direct_absorption_at_589_nm_per_μm": 0, "efficiency_of_an_ideal_solar_cell_0.5_μm_thick_by_direct_absorption_percent": 10.1}, "structure": {"cell": {"a": 7.449, "b": 10.387, "c": 7.616}, "sites": [["Rb", "4a", 0, 0.0733, 0], ["Rb", "4a", 0, 0.3957, 0.2258], ["S", "4a", 0, 0.2949, 0.6869], ["S", "8b", 0.2248, 0.3383, 0.8406]], "relaxed_in": "r²SCAN+rVV10", "starting_structure": "a measured one from the Crystallography Open Database"}, "ground_state": {"method": "r²SCAN+rVV10", "program": "dft", "energy_above_hull_meV_per_atom": 0, "magnetic_order": "none"}, "notes_on_the_results": {"notes": ["Every transition is moved up by 0.81 eV, which makes the least direct gap 2.45 eV, as in HSE06. The band gap in HSE06 is 2.39 eV, and without phonons nothing is absorbed between the two.", "The transition across r²SCAN+rVV10's least direct gap, at the zone-boundary point k = (0, 1, 0), is weak: its Kane energy 2|p|²/m is 0.14 eV, as a mean over polarisations (0.00 along a, 0.00 along b and 0.41 along c). The first transition at that point whose mean Kane energy is 1 eV or more lies 2.63 eV higher.", "Some polarisation reaches 1 per μm at 2.47 eV, and at 2.82 eV all of them do, a spread of 0.35 eV. By axis, it is first reached at 2.82 eV along a, 2.77 eV along b and 2.47 eV along c.", "Up to 9 eV, the mean ε₂, smoothed, has peaks of 2.9 at 5.5 eV and 5.6 at 7.7 eV.", "The mean index rises by 0.1120 from 656 to 486 nm, for an Abbe number of 9.5, which doesn't count, since the crystal absorbs at or near those wavelengths.", "Sunlight (AM1.5G) offers 7.6 mA/cm² above the band gap of 2.39 eV, of which a film 500 nm thick on a mirror, with no reflection at its front, absorbs 5.3 by direct transitions. With only the radiative loss of a perfect absorber with that gap, a film's efficiency would be 10.1%.", "The remaining notes are on the crystal's structure and ground state.", "Learned potentials relaxed some other structures of this formula and put them higher, and DFT didn't calculate them, so one may still be lower."]}, "run_times": {"this_property": ["HSE06 single point with band energies (10 atoms, 45 k-points, bands at 6 k-points): 18 s on 16 vCPUs (AMD EPYC).", "r²SCAN+rVV10 single point with independent-particle optics, 2 runs (10 atoms, 60 k-points): 24 s (1 k-point for the optics, 20 empty bands) and 2.8 min (53 empty bands) on 4 vCPUs (AMD EPYC).", "Together these used 18 vCPU-minutes."]}}